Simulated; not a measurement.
{"formula": "Tl2DyBiSe4", "space_group": "P2/m", "property": "electric field gradients and quadrupole couplings", "method": {"name": "r²SCAN+rVV10", "program": "our DFT code", "known_error": "In our tests on 74 crystals, 83 quadrupole couplings of various elements lay typically 10% from the measured ones, and within 25% four times in five, though small ones can be far off."}, "notes": ["The gradients are for atoms at rest. Vzz is the tensor's principal value of largest size. A coupling is the size of eQVzz/h, for the isotope's tabulated quadrupole moment Q (Stone, IAEA, INDC(NDS)-0833, 2021, and for Bi arXiv:2503.19488). A site's number counts its element's sites in the structure's order. The gradients are calculated with harder PAW data than usual, which can change the gradients at elements other than Bi by about a tenth.", "Spin–orbit coupling is left out, which can move the gradients at and beside Tl and Bi. In our tests it moved some heavy elements' by next to nothing, and Bi's in Bi₂Se₃ by over half.", "Any hyperfine field from the 4f moments of Dy is left out.", "The remaining notes are on the crystal's structure and ground state.", "Dy is calculated as trivalent, with its 4f electrons held in the core, so their moment and levels are left out. Its PAW file is pslibrary's, regenerated with an added f projector that was set by agreement with VASP.", "The ground state leaves out spin–orbit coupling, which may narrow or close its gap.", "Without spin–orbit coupling, the gap in r²SCAN+rVV10 of a compound of Pb, Bi or Po can be far wider than the real one, as it is in PbTe and Bi₂Te₃."], "caution": "The crystal's structure or ground state is in some doubt; see the notes after the results.", "structure": {"cell": {"a": 7.283, "b": 4.18, "c": 7.993, "beta": 107.53}, "sites": [["Tl", "1a", 0, 0, 0], ["Tl", "1e", 0.5, 0.5, 0], ["Dy", "1f", 0, 0.5, 0.5], ["Bi", "1g", 0.5, 0, 0.5], ["Se", "2m", 0.2292, 0, 0.7084], ["Se", "2n", 0.2545, 0.5, 0.2864]], "relaxed_in": "r²SCAN+rVV10", "starting_structure": "a calculated one from the Alexandria database"}, "values": {"sites": {"Tl1": {"Vzz_1e21_V_per_m2": -6.04, "asymmetry": 0.03}, "Tl2": {"Vzz_1e21_V_per_m2": -5.31, "asymmetry": 0.02}, "Dy": {"Vzz_1e21_V_per_m2": null}, "Bi": {"Vzz_1e21_V_per_m2": 5.83, "asymmetry": 0.45, "Vzz_axis": "along a", "isotope": "209Bi", "quadrupole_coupling_size_MHz": 59.5, "highest_NQR_line_MHz": 9.75}, "Se1": {"Vzz_1e21_V_per_m2": 13.6, "asymmetry": 0.12}, "Se2": {"Vzz_1e21_V_per_m2": -14.0, "asymmetry": 0.07}}}, "ground_state": {"method": "r²SCAN+rVV10", "program": "our DFT code", "energy_above_hull_meV_per_atom": 3, "magnetic_order_without_4f_moments": "none"}, "notes_on_the_results": {"notes": ["In 10²¹ V/m², Vzz comes out as +2.08 (asymmetry 0.41) at Dy. That isn't given as a value, since the 4f electrons are frozen as a round shell, which leaves out their own gradient.", "By Löwdin's projections, Bi's p orbital along the axis of Vzz holds 0.74 electrons, and the two across it 0.76 each on average. These counts move charge from anions to cations, so they compare only between sites with like neighbours, and to about 0.03 electron. In our tests an imbalance of under 0.2 electron followed the gradient poorly.", "The remaining notes are on the crystal's structure and ground state.", "A further run in VASP shows that spin–orbit coupling may open, close or invert a gap in the ground state."]}, "run_times": {"this_property": ["Our DFT code, r²SCAN+rVV10 single point with electric field gradients (8 atoms, 168 k-points, 800 eV cutoff): 29 s on 4 vCPUs (AMD EPYC).", "Our DFT code, r²SCAN+rVV10 single point (8 atoms, 168 k-points): 22 s on 4 vCPUs (AMD EPYC).", "Together these used 3.4 vCPU-minutes."]}}